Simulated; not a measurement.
{"formula": "CaVNiAs2", "space_group": "I-4m2", "property": "relaxed structure and formation energy", "method": {"name": "r²SCAN", "program": "dft", "known_error": "On magnetic metals in our tests, it missed measured formation enthalpies by 0.08 eV per atom and volumes by 2% on average. Its competing phases and elements may have used any of our builds. Put on one zero, their energies agreed within 0.13 meV per atom in nine of ten, but about one magnetic run in fifty ended in another state."}, "notes": ["A learned potential took the relaxation's first steps, and DFT finished it. No distortion of lower symmetry was looked for, except any that an order of spins or orbitals brings, so the crystal may be unstable against one.", "The hull is built from a list of measured and predicted phases of these elements, in the same method. Most of those were relaxed by a learned potential and then loosely by DFT, which in a few left the potential's cell as it was.", "In our tests the cohesive energies of 22 transition metals missed by 0.4 eV per atom on average, and a compound carries its elements' errors in proportion.", "The states at the Fermi level are averaged over about 0.1 eV.", "Our list of phases has no other structure of this formula, so none was compared.", "r²SCAN can give a metal moments that are too large, or that the real one lacks, and can choose the wrong order."], "structure": {"cell": {"a": 3.93, "c": 11.902}, "sites": [["Ca", "2a", 0, 0, 0], ["V", "2c", 0, 0.5, 0.25], ["Ni", "2d", 0, 0.5, 0.75], ["As", "4e", 0, 0, 0.3661]], "relaxed_in": "r²SCAN", "before_relaxation": {"source": "a calculated one from the Alexandria database", "space_group": "I-4m2", "cell": {"a": 3.952, "c": 11.865}, "sites": [["Ca", "2a", 0, 0, 0], ["V", "2c", 0, 0.5, 0.25], ["Ni", "2d", 0, 0.5, 0.75], ["As", "4e", 0, 0, 0.3675]]}}, "values": {"formation_energy_eV_per_atom": -0.789, "energy_above_hull_meV_per_atom": 27, "cohesive_energy_eV_per_atom": 4.22, "band_gap_eV": 0.0, "states_at_fermi_level_per_eV_per_atom": 0.35, "unenhanced_sommerfeld_coefficient_mJ_per_K2_per_mol_of_atoms": 0.82, "density_g_per_cm3": 5.41, "volume_Å3_per_atom": 18.38, "magnetic_order": "antiferromagnetic", "kind_of_order_is_decided_in_this_method": true, "net_moment_μB_per_formula_unit": 0.0, "dimensions_of_bonding": 3, "is_polar": false, "nearest_neighbours_Å": {"Ni–As": 2.4, "V–As": 2.4, "Ca–As": 3.2}, "neighbours": {"Ca": "8 As at 3.20 Å [CaAs₈ cube]", "V": "4 As at 2.40 Å and 4 Ni at 2.78 Å [VAs₄ tetrahedron]", "Ni": "4 As at 2.40 Å and 4 V at 2.78 Å [NiAs₄ tetrahedron]", "As": "2 V at 2.40 Å, 2 Ni at 2.40 Å and 4 Ca at 3.20 Å"}, "shortest_distances_of_other_pairs_Å": {"Ca–V": 3.57, "Ca–Ni": 3.57, "Ca–Ca": 3.93, "V–V": 3.93, "Ni–Ni": 3.93}, "lowest_mixture_of_other_formulas": [{"formula": "VNiAs", "space_group": "Pnma", "share_of_atoms": 0.6, "formation_energy_eV_per_atom": -0.503, "structure_is_from": "the Materials Project"}, {"formula": "CaAs", "space_group": "P-62m", "share_of_atoms": 0.4, "formation_energy_eV_per_atom": -1.288, "structure_is_from": "the Materials Project"}], "energy_above_that_mixture_meV_per_atom": 27}, "notes_on_the_results": {"notes": ["Through its 8 As, Ca shares faces with 4 Ca, edges with 4 Ca, 4 V and 4 Ni, and corners with 8 V and 8 Ni. Through its 4 As, V shares edges with 4 Ca and 4 Ni, and corners with 8 Ca and 4 V (V–As–V 110°). Through its 4 As, Ni shares edges with 4 Ca and 4 V, and corners with 8 Ca and 4 Ni (Ni–As–Ni 110°).", "The formation energy is relative to fcc Ca, bcc V, ferromagnetic fcc Ni and black As (not its usual form)."]}, "run_times": {"relaxation_and_ground_state": ["The learned potential PET-OMat, first guess at the structure, which DFT may not use (5 atoms): 9 s on 4 vCPUs (AMD EPYC).", "r²SCAN single point, 8 runs: from 6 s (5 atoms, 400 k-points, light settings) to 27 s (10 atoms, 200 k-points, spin-polarised, light settings) on 4 vCPUs (AMD EPYC), summing to 1.7 min.", "r²SCAN single point, 3 runs (spin-polarised): from 12 s (10 atoms, 486 k-points) to 21 s (10 atoms, 288 k-points, light settings) on 16 vCPUs, summing to 46 s.", "r²SCAN relaxation (5 atoms, 400 k-points, spin-polarised, 6 steps): 23 s on 4 vCPUs (AMD EPYC).", "r²SCAN single point with band energies (10 atoms, 486 k-points, bands at 126 k-points, spin-polarised): 34 s on 16 vCPUs (AMD EPYC).", "Together these used 30 vCPU-minutes."]}}